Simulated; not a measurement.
{"formula": "Ti3Co2Ni", "space_group": "P4/mmm", "property": "plasma frequency and Fermi velocity", "method": {"name": "r²SCAN", "program": "The DFT code and BoltzTraP2 26.3.1", "known_error": "In our tests on 28 metals, its plasma frequencies missed the measured ones by 13% in the median and were mostly too high, most of all in the magnets Fe and FeSn, at 1.7 and 2.6 times the measured."}, "notes": ["BoltzTraP2 interpolated the bands from 816 irreducible k-points. The sums over the Fermi surface are at 300 K, without spin–orbit coupling. The plasma frequency is Drude's, unscreened. All electrons are taken to have one mean free path λ, which isn't calculated. Correlations that make electrons heavier are left out.", "These are the figures of the magnetic order that is given, and can change much with that order.", "The remaining notes are on the crystal's structure and ground state.", "r²SCAN puts the magnetic metals Cr, Fe and Co too low in energy beside many of their compounds, so one that has been made can seem unstable, most of all where that element is among its competing phases.", "r²SCAN can give a metal moments that are too large, or that the real one lacks, and can choose the wrong order."], "structure": {"cell": {"a": 2.994, "c": 8.933}, "sites": [["Ti", "1a", 0, 0, 0], ["Ti", "2g", 0, 0, 0.3326], ["Co", "2h", 0.5, 0.5, 0.1686], ["Ni", "1d", 0.5, 0.5, 0.5]], "relaxed_in": "r²SCAN", "starting_structure": "a calculated one from the Alexandria database"}, "values": {"plasma_frequency_eV": 3.8, "rms_fermi_velocity_1e5_m_per_s": 2.78, "resistivity_times_mean_free_path_1e-16_ohm_m2": 10.3, "lowest_plasma_frequency_eV": 1.87, "highest_plasma_frequency_eV": 4.46, "resistivity_times_mean_free_path_along_best_axis_1e-16_ohm_m2": 7.56, "resistivity_times_mean_free_path_along_worst_axis_1e-16_ohm_m2": 39.2}, "ground_state": {"method": "r²SCAN", "program": "dft", "energy_above_hull_meV_per_atom": 31, "magnetic_order": "antiferromagnetic"}, "notes_on_the_results": {"notes": ["The plasma frequency is 4.46 eV in the ab plane and 1.87 along c, with a root mean square of 3.80. On their own k-mesh, these sums have 0.95 states per eV and atom at the Fermi level.", "The resistivity times λ is 7.56 × 10⁻¹⁶ Ω m² in the ab plane and 39.2 along c, with a harmonic mean of 10.3."]}, "run_times": {"this_property": ["r²SCAN single point with band energies, 8 runs (12 atoms, 576 k-points, spin-polarised): from 17 s (bands at 63 k-points) to 69 s (bands at 320 k-points) on 16 vCPUs, summing to 4.8 min.", "BoltzTraP2, band interpolation and Boltzmann transport, 4 runs (12 atoms): from 7 s (18 bands, 63 irreducible k-points) to 12 s (20 bands, 816 irreducible k-points) on 4 vCPUs (Intel Xeon), summing to 35 s.", "Together these used 78 vCPU-minutes."]}}